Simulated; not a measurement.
{"formula": "BaCaZn2Si2", "space_group": "P-3m1", "property": "optical response and colour of a metal", "method": {"name": "r²SCAN", "program": "dft", "known_error": "In our tests on 21 metals, its reflectance near 633 nm missed the measured one by 4 percentage points in the median, but by 19 to 28 in copper, TiN and AuAl₂, and in an earlier test by 38 in VN."}, "notes": ["The spectrum is that of independent particles, without local fields or spin–orbit coupling. The free electrons' damping isn't calculated, but taken as 0.1 eV. The transitions between bands are smeared by 0.1 eV, and their lifetimes, which would smooth peaks and dips, are left out.", "A reflectance is a flat surface's at normal incidence, and the colour is that of its mirror reflection in daylight. They and ε are means over polarisations. The film is free-standing and has that mean ε, and the sunlight is AM1.5G. The sphere is far smaller than the wavelength, and a value for a range is a mean over photon energy. The dip is the lowest clear local minimum from 390 to 750 nm, and its place is only rough.", "The lowest plasmon is taken as the first energy at which ε₁ rises through zero with an ε₂ under 2, or under 5 if that zero is sharp. The strongest peak of energy loss can lie far higher. Over 8 eV ε₁ often grazes zero, so the plasmon can be many eV wide, and another zero could have counted. Its energy hasn't been tested against measurement."], "structure": {"cell": {"a": 4.282, "c": 8.975}, "sites": [["Ba", "1a", 0, 0, 0], ["Ca", "1b", 0, 0, 0.5], ["Zn", "2d", "1/3", "2/3", 0.2811], ["Si", "2d", "1/3", "2/3", 0.727]], "relaxed_in": "r²SCAN", "starting_structure": "a calculated one from the Open Quantum Materials Database"}, "values": {"unscreened_plasma_energy_of_free_electrons_eV": 1.87, "least_unscreened_plasma_energy_over_polarisations_eV": 0.98, "polarisation_of_plasmon_and_onset": "across c", "lowest_plasmon_eV": 11.62, "interband_onset_eV": null, "reflectance_percent": {"450 nm": 36, "550 nm": 48, "633 nm": 47, "650 nm": 48}, "permittivity_at_633_nm": {"ε1": 6.2, "ε2": 16}, "dip_in_reflectance": {"wavelength_nm": 420, "reflectance_percent": 36}, "interband_ε2": {"0.5 eV": 14, "0.75 eV": 8.9, "1 eV": 8.3, "1.25 eV": 12, "1.5 eV": 20, "2 eV": 16, "3 eV": 9.8, "5 eV": 6.9}, "colour_CIELAB": {"L*": 74, "a*": -4, "b*": 11, "C*": 12}, "sunlight_absorbed_by_an_opaque_piece_percent": 55, "daylight_through_a_10_nm_film_percent": 27, "width_of_hyperbolic_range_eV": 0.0, "absorption_of_a_small_sphere_in_water_um2_per_um3": {"400 to 700 nm": 16, "700 to 1350 nm": 3.4}, "mean_interband_ε2_from_800_to_2500_nm": 12}, "ground_state": {"method": "r²SCAN", "program": "dft", "energy_above_hull_meV_per_atom": 1, "magnetic_order": "none"}, "notes_on_the_results": {"notes": ["The free electrons' plasma energy is 1.87 eV (2.2 across c and 1.0 along c). The plasmon is given for light polarised across c, where the crystal conducts best. That polarisation's ε₁ first rises through zero at 0.51 eV, but with an ε₂ of 19 that is too damped to count as a plasmon. The lowest zero that is sharp, or has little loss, is the plasmon at 11.62 eV.", "Up to 8 eV, the mean ε₂ of the transitions between bands has local peaks of 23 at 1.6 eV and 14 at 3.5 eV. For light polarised across c, the ε₂ of the transitions between bands is already over 1 at 0.3 eV, the lowest energy that is looked at, so no onset is given. A clear window, in which it stays under 1 just above the plasmon, is looked for only where the plasmon lies under 5 eV.", "The absorption of a small sphere of it in water has no strong, clear peak between 0.5 and 5 eV, but rises to 73 μm² per μm³ by 5 eV. The sphere's plasmon needs ε₁ near −3.5 and a small ε₂.", "From 3.54 eV to 5.48 eV, ε₁ is negative for one polarisation and positive for another, and that is the widest of several such stretches. But to count as hyperbolic it has to be larger in size than ε₂ in both, and no such range is 0.05 eV wide. Within that stretch it comes nearest at 4.16 eV, where ε is −4.5 + 9.7i across c and 3.7 + 7.6i along c."]}, "run_times": {"this_property": ["r²SCAN single point with independent-particle optics (6 atoms, 500 k-points, 51 empty bands, k·p interpolation between the k-points): 15 min on 4 vCPUs (AMD EPYC)."]}}